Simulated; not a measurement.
{"formula": "SrF2", "space_group": "Fm-3m", "property": "the formation energy and the cohesive energy", "method": {"name": "the RPA on formation and cohesion, starting from the crystal as relaxed in r²SCAN", "program": "VASP 6.6.1", "as_run": ["VASP calculated the energy by the RPA, with exact exchange, on r²SCAN's orbitals, for the structure that r²SCAN relaxed, and moved no atom."], "by_quantity": ["formation energy, cohesive energy: RPA"], "in_general": "Exact exchange plus correlation in the random-phase approximation (RPA), on r²SCAN's orbitals, for the relaxed crystal, its elements and most free atoms, without vibrations. It takes metals and magnets. In our tests it missed 41 measured formation enthalpies by 0.05 eV per atom on average, and r²SCAN by 0.07. Twelve light insulators' cohesive energies were 0.1 to 0.4 eV per atom below the measurements in Goldzak et al. (2022). VASP gives the exchange and correlation energies. In a second check, our DFT code repeats them for the crystal and most elements, but no free atom. Our own scripts combine and extrapolate runs with several cutoffs, k-meshes, boxes and frozen cores.", "caveats": ["In our tests the RPA bound most nonmagnetic oxides and fluorides too weakly, usually by under 0.1 eV per atom, and at worst by about 0.2.", "The error is judged from the changes with the k-mesh and from tests against a second program. The cohesive energy's error also has an allowance for the free atoms, which is largest, and partly a guess, for an open d shell. Both errors leave out the RPA's own error.", "The RPA's orbitals, r²SCAN's and not PBEsol's, were chosen here partly because they matched measured energies and volumes slightly better, in tests that may have included this crystal."]}, "notes": ["VASP calculated the energy by the RPA, with exact exchange, on r²SCAN's orbitals, for the structure that r²SCAN relaxed, and moved no atom.", "The error is judged from the changes with the k-mesh and from tests against a second program. The cohesive energy's error also has an allowance for the free atoms, which is largest, and partly a guess, for an open d shell. Both errors leave out the RPA's own error. Between two forms of one formula the elements cancel, which usually leaves an error of 0.01 to 0.025 eV per atom. The calculations went as far as 125 k-points for SrF₂."], "values": {"formation_energy_by_the_RPA_in_eV_per_atom": -4.19, "cohesive_energy_by_the_RPA_in_eV_per_atom": 5.19}, "structure": {"cell": {"a": 5.791}, "sites": [["Sr", "4a", 0, 0, 0], ["F", "8c", 0.25, 0.25, 0.25]], "relaxed_in": "r²SCAN", "starting_structure": "a measured one from the Crystallography Open Database"}, "notes_on_the_results": {"notes": ["Formation energy by the RPA: −4.19 ± 0.03 eV per atom, from fcc Sr (space group Fm-3m) and F₂ molecules, whose energies were found beforehand. Solid Sr is as r²SCAN+rVV10 relaxed it.", "r²SCAN itself gives a formation energy of −4.240 eV per atom. In our tests the RPA bound most nonmagnetic oxides and fluorides too weakly, usually by under 0.1 eV per atom, and at worst by about 0.2.", "Cohesive energy by the RPA: 5.19 ± 0.05 eV per atom, from free atoms, without zero-point motion. For comparison, it gives 1.53 for fcc Sr and 0.72 for F₂ molecules, in eV per atom.", "r²SCAN itself gives a cohesive energy of 5.42 eV per atom. On the same structure as the RPA, exact exchange alone gives 4.0 eV per atom."], "on_the_method": {"uncertainty_of_the_calculation": {"formation energy": "0.03 eV per atom", "cohesive energy": "0.05 eV per atom"}}}, "run_times": {"this_calculation": ["Choice of k-meshes: 1 s on 4 vCPUs (AMD EPYC).", "VASP, r²SCAN ground state, 4 runs (3 atoms): from 10 s (5×5×5 k-mesh) to 19 s (864 k-points) on 16 vCPUs (AMD EPYC), summing to 58 s.", "VASP, RPA@r²SCAN total energy with its ground state (3 atoms, 3×3×3 k-mesh, 540 eV cutoff, all bands, 360 eV response cutoff): 4.0 min on 16 vCPUs (AMD EPYC).", "VASP, RPA@r²SCAN total energy at reduced cutoffs with its ground state, 3 runs (3 atoms, 400 eV cutoff, bands to 220 eV, 150 eV response cutoff): from 31 s (3×3×3 k-mesh) to 1.9 min (5×5×5 k-mesh) on 16 vCPUs (AMD EPYC), summing to 3.8 min.", "Together these used 2.3 vCPU-hours."]}}